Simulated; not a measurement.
{"formula": "KCaIrH6", "space_group": "F-43m", "property": "electric field gradients and quadrupole couplings", "method": {"name": "r²SCAN", "program": "dft", "known_error": "In our tests on 74 crystals, 83 quadrupole couplings of various elements lay typically 10% from the measured ones, and within 25% four times in five, though small ones can be far off."}, "notes": ["The gradients are for atoms at rest. Vzz is the tensor's principal value of largest size. A coupling is the size of eQVzz/h, for the isotope's tabulated quadrupole moment Q (Stone, IAEA, INDC(NDS)-0833, 2021).", "Spin–orbit coupling is left out, which can move the gradients at and beside Ir. In our tests it moved some heavy elements' by next to nothing, and Bi's in Bi₂Se₃ by over half.", "Our tests had no ²H.", "The remaining notes are on the crystal's structure and ground state.", "The gap in r²SCAN is typically 20 to 30% too narrow, by our tests.", "With spin–orbit coupling a gap in r²SCAN is usually too narrow, so it needn't be nearer the real one than the gap without."], "structure": {"cell": {"a": 7.52}, "sites": [["K", "4a", 0, 0, 0], ["Ca", "4b", 0.5, 0.5, 0.5], ["Ir", "4c", 0.25, 0.25, 0.25], ["H", "24g", 0.0276, 0.25, 0.25]], "relaxed_in": "r²SCAN", "starting_structure": "a calculated one, made by putting other elements into a structure from the Materials Project or the Crystallography Open Database and relaxing it with the learned potential PET-OMat"}, "values": {"sites": {"K": {"Vzz_1e21_V_per_m2": 0.0}, "Ca": {"Vzz_1e21_V_per_m2": 0.0}, "Ir": {"Vzz_1e21_V_per_m2": 0.0}, "H": {"Vzz_1e21_V_per_m2": 1.16, "asymmetry": 0.02, "Vzz_axis": "along ⟨100⟩ (towards a neighbouring Ir)", "isotope": "2H", "quadrupole_coupling_size_MHz": 0.08, "highest_NQR_line_MHz": 0.06}}}, "ground_state": {"method": "r²SCAN", "program": "dft", "energy_above_hull_meV_per_atom": 54, "magnetic_order": "none"}, "notes_on_the_results": {"notes": ["Among the atoms of H, Vzz lies along 3 different directions.", "The remaining notes are on the crystal's structure and ground state.", "The crystal lies 54 meV per atom above another structure of this formula, one from our own calculations in space group P4/nmm."]}, "run_times": {"this_property": ["r²SCAN single point with electric field gradients (9 atoms, 7×7×7 k-mesh): 8 s on 4 vCPUs (Intel Xeon)."]}}